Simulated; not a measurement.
{"formula": "CuSiO3", "space_group": "R-3", "property": "altermagnetism and spin splitting", "method": {"name": "r²SCAN", "program": "dft", "known_error": "Its classing of a given order agreed with a second analysis for all 137 antiferromagnets in our tests, so it is as sure as the calculated order and structure."}, "notes": ["The remaining notes are on the crystal's structure and ground state.", "r²SCAN can choose the wrong magnetic order, or give one to a crystal that really has none."], "caution": "The crystal's structure or ground state is in some doubt; see the notes after the results.", "structure": {"cell": {"a": 14.459, "c": 7.736}, "sites": [["Cu", "18f", 0.0101, 0.4089, 0.4448], ["Si", "18f", 0.0423, 0.825, 0.5373], ["O", "18f", 0.0166, 0.7173, 0.4304], ["O", "18f", 0.0574, 0.5544, 0.3751], ["O", "18f", 0.0707, 0.1817, 0.4154]], "relaxed_in": "r²SCAN", "starting_structure": "a measured one from the Crystallography Open Database"}, "values": {"is_altermagnet": false, "largest_spin_moment_within_a_sphere_μB": 0.67}, "ground_state": {"method": "r²SCAN", "program": "dft", "energy_above_hull_meV_per_atom": 50, "magnetic_order": "antiferromagnetic"}, "notes_on_the_results": {"notes": ["In the calculated order, spins are opposed in all of the Cu–Cu pairs at 2.92 Å and in all at 3.13 Å. The real crystal's pattern can be another.", "It isn't an altermagnet, since a translation takes one spin's atoms to the other's, which makes the two spins' bands the same at every k-point. None of the orders that were searched is one.", "The remaining notes are on the crystal's structure and ground state.", "Without a U, the gap in r²SCAN of a compound with moments on an open d shell can be several times too narrow."]}}